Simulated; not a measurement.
{"formula": "Cs2Li2PaS4", "space_group": "C2/m", "property": "band gap", "method": {"name": "HSE06, without phonons or spin–orbit coupling", "program": "dft", "known_error": "We have no test on such magnets, and in our tests on four magnetic dioxides of actinides HSE06 missed the measured gap by 0.3 eV on average."}, "notes": ["Whether the gap is direct is judged in the zone of the magnetic cell, which is twice as large as the crystal's primitive cell and folds its bands.", "Spin–orbit coupling, which is left out, splits a partly filled f shell, and may change this gap markedly.", "The remaining notes are on the crystal's structure and ground state.", "Few compounds of Pa have been made, so a missing competing phase is likelier than usual.", "A partly filled 5f shell has several states in r²SCAN, and a calculation can end in one that is up to 0.1 eV per atom above the lowest, with another gap and another ranking of the magnetic orders.", "r²SCAN puts the filled 5f levels of protactinium too high and the empty ones too low, so the real gap may be much wider than r²SCAN's.", "r²SCAN+rVV10 can choose the wrong magnetic order, or give one to a crystal that really has none."], "caution": "The crystal's structure or ground state is in some doubt; see the notes after the results.", "structure": {"cell": {"a": 15.098, "b": 4.176, "c": 7.917, "beta": 108.68}, "sites": [["Cs", "4i", 0.1409, 0, 0.563], ["Li", "4i", 0.3185, 0, 0.0141], ["Pa", "2a", 0, 0, 0], ["S", "4i", 0.1901, 0, 0.1455], ["S", "4i", 0.4813, 0, 0.2182]], "relaxed_in": "r²SCAN+rVV10", "starting_structure": "a calculated one from the Alexandria database"}, "values": {"band_gap_eV": 2.08, "gap_type": "direct", "least_direct_gap_eV": 2.08, "band_gap_with_spin_orbit_eV": null}, "ground_state": {"method": "r²SCAN+rVV10", "program": "dft", "energy_above_hull_meV_per_atom": 0, "band_gap_eV": 0.78, "band_gap_with_spin_orbit_eV": 0.63, "magnetic_order": "antiferromagnetic"}, "notes_on_the_results": {"notes": ["HSE06 with spin–orbit coupling isn't set up here for magnets. The change that the coupling makes in r²SCAN+rVV10 would leave a gap of 1.93 eV, but what it does to this partly filled shell there needn't hold in HSE06.", "The remaining notes are on the crystal's structure and ground state.", "The ground state's moments on protactinium are the spins alone, without the orbital moments that spin–orbit coupling brings. The real moments on protactinium, and their order, may be quite different, or they may vanish."]}, "run_times": {"this_property": ["HSE06 single point with band energies, 2 runs (18 atoms, 3×3×3 k-mesh, bands at 9 k-points, spin-polarised): 6.9 to 8.2 min each on 32 vCPUs (AMD EPYC).", "PBEsol+U single point, 2 runs (18 atoms, 8 k-points, spin-polarised): 16 s to 2.5 min each on 4 vCPUs (AMD EPYC).", "PBEsol+U search for the lowest filling of the orbitals (18 atoms, 8 k-points, spin-polarised, light settings): 2.6 min on 4 vCPUs (AMD EPYC).", "Together these used 8.4 vCPU-hours."]}}